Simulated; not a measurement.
{"formula": "CrNi6Al", "space_group": "P4/mmm", "property": "magnetocrystalline anisotropy and orbital moments", "method": {"name": "r²SCAN with spin–orbit coupling, in the projected form, by second variation, summed by tetrahedra", "program": "dft", "known_error": "On 20 ferromagnetic metals in our tests, given their measured structures and orders, it had the measured easy direction for 16 and the anisotropy constant within a factor of two for 10, but another order can reverse its sign. r²SCAN has no unique form for spins that can tilt. On 60 random magnets with small cells, in the DFT code but with smearing, older PAW data and coarser k-meshes, the spin–orbit part in its multicollinear form, which we trust less, differed from the projected form's by a median of 21%, and had the other sign for 6. In the projected form, second variation came within 10% of self-consistent runs for 56 of the 58 of those that had both."}, "notes": ["The anisotropy is for 0 K, and includes the dipolar energy. We haven't tested the orbital moments against measurements.", "An element's sites are numbered as they come in the structure.", "The remaining notes are on the crystal's structure and ground state.", "r²SCAN puts the magnetic metals Cr, Fe and Co too low in energy beside many of their compounds, so one that has been made can seem unstable, most of all where that element is among its competing phases.", "r²SCAN can give a metal moments that are too large, or that the real one lacks, and can choose the wrong order."], "caution": "Some of these results are doubtful; see the notes after them.", "values": {"anisotropy_constant_MJ_per_m3": -0.084, "anisotropy_energy_meV_per_magnetic_atom": -0.046, "easy_plane_at_right_angles_to": "c", "direction_is_clear_of_the_k_point_error": true, "spin_magnetisation_T": 0.18, "orbital_moments_μB": {"spins along c": {"Cr": -0.005, "Ni1": 0.017, "Ni2": 0.014, "Ni3": 0.021}, "spins along a": {"Cr": -0.001, "Ni1": 0.017, "Ni2": 0.021, "Ni3": 0.019}}}, "structure": {"cell": {"a": 3.524, "c": 7.034}, "sites": [["Cr", "1a", 0, 0, 0], ["Ni", "1c", 0.5, 0.5, 0], ["Ni", "1d", 0.5, 0.5, 0.5], ["Ni", "4i", 0, 0.5, 0.2484], ["Al", "1b", 0, 0, 0.5]], "relaxed_in": "r²SCAN", "starting_structure": "a calculated one from the Alexandria database"}, "ground_state": {"method": "r²SCAN", "program": "dft", "energy_above_hull_meV_per_atom": 13, "magnetic_order": "ferromagnetic"}, "notes_on_the_results": {"notes": ["Spin–orbit coupling is added to the collinear state by second variation. In r²SCAN the spin moments within atomic spheres are Cr 2.32, Ni1 −0.11, Ni2 −0.25, Ni3 −0.21 μB.", "The spins lie in the plane at right angles to c. Along c they cost 0.046 meV per magnetic atom more, so K = −0.084 MJ/m³, to within about 0.024 from the k-points and how they are summed.", "In meV per magnetic atom, the energy along a less that along c is made of −0.0136 from spin–orbit coupling in second variation with smearing, −0.0009 from removing the smearing and −0.0314 from the dipolar fields between the atoms (without a sample's shape). Half the change in each element's spin–orbit energy is Cr +0.0417, Ni −0.0564, Al +0.0007. That splits what two elements cause together equally between them, and would add up to the first part if second order were exact.", "Orbital moments are means over a site's atoms, projected on orthogonalised (Löwdin) atomic orbitals, in second variation, and positive where parallel to the atom's spin.", "The anisotropy field 2|K|/M would be 1.15 T, but no field, magnetic hardness or energy product is given as a value where μ₀M is under 0.2 T.", "The elements' parts nearly cancel, so second variation may be far off a self-consistent result.", "The dipolar part is summed over the spin density of the run without spin–orbit coupling. It leaves out each atom's field on itself, taking an atom to be all the points that lie nearest to it. With touching spheres as the atoms, it would be −0.0313 meV per magnetic atom, in place of −0.0314.", "In its projected form, r²SCAN sees the spin density only along the direction that is being tested, so a tilt of the spins away from that direction has no exchange field.", "The finest k-mesh has 3,456 points. The directions' energies are summed on it by tetrahedra, which have no smearing but converge more slowly with the k-mesh. The density, the spin and orbital moments and the elements' shares have a Gaussian smearing of 0.1 eV. The PAW data and the cutoff, of 528 eV, are the defaults of the DFT code."]}, "run_times": {"this_property": ["r²SCAN single point (8 atoms, 432 k-points, spin-polarised): 20 s on 4 vCPUs (Intel Xeon).", "NumPy and SciPy, dipolar sum over the spin density: 4 s on 4 vCPUs (Intel Xeon).", "r²SCAN single point with force-theorem magnetic anisotropy, continued from the converged state (8 atoms, 432 k-points, 3,456-point k-mesh for the non-self-consistent bands, spin-polarised): 2.8 min on 4 vCPUs (Intel Xeon).", "Together these used 13 vCPU-minutes."]}}